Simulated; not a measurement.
{"material": "amorphous Ho₀.₉Ga₀.₁O₁.₅ on GaN", "family": "amorphous insulators on GaN and silicon carbide", "design": {"channel": "GaN", "host": "Ho", "guest": "Ga", "share": 0.1, "nitrogen": 0}, "what": "one cell of amorphous Ho₀.₉Ga₀.₁O₁.₅", "formula": "Ga4Ho36O60", "method": "Quenched from the melt with the learned potential PET-MAD, which also gave the vibrations, and relaxed with its cell in r²SCAN (our DFT code). The gap with vibrations is from one snapshot, so its difference from the gap at rest is noisy. A gap is at Γ. It passes over one filled level for every 20 anions, and up to as many empty ones that are spread over fewer than ten atoms. The optical permittivity is from r²SCAN in VASP.", "check_against_measurements": {"summary": "Barriers for holes were compared with 18 photoemission values from three groups, mostly of simple oxides on GaN. A change of insulator within one group's values was 0.63 eV off, against 1.03 eV for predicting no change, but among the metal oxides alone it was hardly better than predicting no change. Barriers for electrons failed the same check (1.6 eV off, no better than no change), and oxynitrides, the interface's own dipole and the other properties are unchecked.", "properties": {"barrier for holes": {"bar": "missed, with an error in a change of 0.63 eV, where 0.5 was allowed and predicting no change gives 1.03", "least_change_taken_as_resolved": "0.65 eV"}}, "failed": {"barrier for electrons": "an error in a change of 1.63 eV, against a bar of 0.50 and 1.60 for predicting no change"}}, "known_limit": "Against 12 measured cases on GaN and SiC, ten of this method's conduction edges were within about 0.8 eV, as often high as low. MgO's was about 3 eV too low, and that of an oxide of Al and Ti 1.5 eV too high. So a change in the barrier for electrons between insulators was no better than predicting none. Where our DFT code holds a lanthanide's 4f shell in the core, it uses pslibrary's PAW files with an added f projector. That projector was set by agreement with VASP, so a repeat in VASP isn't wholly independent.", "caveats": ["The learned potential treated Ho as Y. DFT has Ho with its 4f shell in the core, so the edges leave out any 4f levels.", "By our own rule, a cell is partly crystallised if its cations' strongest Bragg peak is over half a perfect crystal's. Glassy ones have 0.15 to 0.4 of it, and some lie between.", "The hybrid's gaps of these glasses can miss those of real films by about 2 eV either way. Silica's is 9.9 eV against a measured 8.9 (Afanas'ev and Stesmans, 2000), and MgO's barriers on GaN are 2.3 eV for holes and 0.1 for electrons, against a measured 1.2 and 2.8 (Supardan and colleagues, 2019)."], "quench_ps": 13.8, "partly_crystallised": false, "density_g_cm3": 8.411, "optical_permittivity_zz": 3.801, "gap_ev": {"r2scan": 3.875, "hse06": 4.891, "dielectric_dependent_pbe0": 5.744, "dielectric_dependent_pbe0_with_vibrations": 5.553}, "cations": {"Ga": {"anions_around": 4.5, "median_bond_angstrom": 1.886}, "Ho": {"anions_around": 6.472, "median_bond_angstrom": 2.274}}, "largest_force_left_ev_angstrom": 0.036, "structure_from_learned_potential": {"lattice_angstrom": [[11.449, 0.0, 0.0], [0.0, 11.449, 0.0], [0.0, 0.0, 11.449]], "sites_fractional": [["Ga", 0.9705, 0.0409, 0.0505], ["Ho", 0.4728, 0.1647, 0.2949], ["Ga", 0.2403, 0.4107, 0.9882], ["Ho", 0.621, 0.3699, 0.7725], ["Ho", 0.0503, 0.5745, 0.86], ["O", 0.5838, 0.0243, 0.3766], ["O", 0.3186, 0.5558, 0.0223], ["Ho", 0.7441, 0.9652, 0.2816], ["O", 0.633, 0.8495, 0.1742], ["O", 0.8311, 0.0876, 0.4313], ["O", 0.4588, 0.4531, 0.6959], ["O", 0.6793, 0.5542, 0.4398], ["O", 0.8264, 0.0444, 0.6867], ["Ho", 0.4057, 0.3087, 0.5455], ["O", 0.704, 0.2069, 0.8778], ["O", 0.1235, 0.9863, 0.0454], ["O", 0.4897, 0.1124, 0.0966], ["O", 0.1285, 0.9433, 0.7241], ["Ho", 0.6738, 0.143, 0.5508], ["O", 0.8632, 0.9269, 0.0123], ["Ho", 0.8861, 0.2321, 0.7618], ["O", 0.5731, 0.2616, 0.447], ["Ga", 0.7944, 0.6464, 0.7826], ["O", 0.2055, 0.3564, 0.5394], ["Ho", 0.9751, 0.0471, 0.5519], ["O", 0.0399, 0.3473, 0.3141], ["Ho", 0.1632, 0.3103, 0.7365], ["Ho", 0.7683, 0.0151, 0.8726], ["O", 0.2333, 0.805, 0.2252], ["O", 0.0668, 0.7316, 0.9871], ["O", 0.9278, 0.139, 0.9283], ["O", 0.7492, 0.1256, 0.1798], ["O", 0.3482, 0.3062, 0.3398], ["Ho", 0.2854, 0.1373, 0.0522], ["O", 0.0401, 0.1883, 0.6562], ["Ho", 0.1736, 0.6397, 0.1276], ["Ho", 0.7817, 0.8624, 0.5928], ["Ho", 0.1294, 0.9637, 0.2452], ["O", 0.0899, 0.4751, 0.0388], ["O", 0.0161, 0.1458, 0.1686], ["Ho", 0.303, 0.7237, 0.379], ["O", 0.0024, 0.6433, 0.2168], ["O", 0.9715, 0.853, 0.5462], ["O", 0.7323, 0.7955, 0.761], ["O", 0.1998, 0.7054, 0.7928], ["Ho", 0.9587, 0.7424, 0.3832], ["Ho", 0.5372, 0.8323, 0.768], ["Ho", 0.4539, 0.1039, 0.8027], ["O", 0.2738, 0.094, 0.234], ["O", 0.3706, 0.1141, 0.4758], ["Ho", 0.2454, 0.0476, 0.6054], ["O", 0.4357, 0.7024, 0.6831], ["O", 0.693, 0.5494, 0.6954], ["Ho", 0.8821, 0.4919, 0.2471], ["O", 0.8151, 0.6352, 0.9402], ["O", 0.7698, 0.8009, 0.4107], ["O", 0.8421, 0.3454, 0.1247], ["O", 0.5446, 0.2147, 0.6806], ["O", 0.4883, 0.7473, 0.4323], ["Ho", 0.6302, 0.6969, 0.3054], ["Ho", 0.8178, 0.4804, 0.5508], ["Ho", 0.1805, 0.8792, 0.8952], ["O", 0.5855, 0.9756, 0.8916], ["O", 0.6192, 0.9517, 0.609], ["O", 0.3426, 0.9802, 0.9426], ["O", 0.1747, 0.2568, 0.9381], ["Ho", 0.1374, 0.7784, 0.6246], ["Ho", 0.8763, 0.2202, 0.2867], ["Ho", 0.1272, 0.4865, 0.42], ["Ho", 0.365, 0.5959, 0.8269], ["O", 0.9342, 0.6188, 0.7037], ["O", 0.2177, 0.4698, 0.8271], ["O", 0.7652, 0.6262, 0.1767], ["O", 0.3073, 0.1932, 0.7163], ["O", 0.7857, 0.3684, 0.3755], ["O", 0.2719, 0.8691, 0.5094], ["O", 0.4688, 0.4719, 0.4325], ["O", 0.506, 0.7285, 0.9296], ["O", 0.3332, 0.3236, 0.0883], ["Ho", 0.466, 0.9327, 0.4987], ["Ho", 0.5298, 0.5866, 0.5687], ["Ga", 0.6194, 0.3999, 0.374], ["Ho", 0.1877, 0.2218, 0.3546], ["O", 0.4046, 0.9659, 0.6923], ["O", 0.946, 0.8847, 0.2462], ["O", 0.1148, 0.061, 0.4275], ["O", 0.9415, 0.5519, 0.4291], ["O", 0.2514, 0.5555, 0.2884], ["O", 0.5187, 0.602, 0.1879], ["Ho", 0.8969, 0.7499, 0.0836], ["Ho", 0.403, 0.4514, 0.2178], ["O", 0.6047, 0.4281, 0.9571], ["Ho", 0.0001, 0.3045, 0.0175], ["Ho", 0.6635, 0.2645, 0.0681], ["Ho", 0.5031, 0.921, 0.0516], ["Ho", 0.6245, 0.6017, 0.03], ["O", 0.9822, 0.3795, 0.8314], ["O", 0.5726, 0.3421, 0.2254], ["O", 0.1395, 0.6726, 0.4676], ["O", 0.7677, 0.3134, 0.6378]]}, "structure_after_r2scan": {"lattice_angstrom": [[11.305, 0.405, -0.404], [0.405, 11.552, 0.123], [-0.404, 0.123, 10.878]], "sites_fractional": [["Ga", 0.9726, 0.0524, 0.069], ["Ho", 0.4819, 0.1631, 0.2696], ["Ga", 0.2056, 0.4114, 0.9786], ["Ho", 0.6157, 0.3599, 0.7739], ["Ho", 0.0396, 0.5958, 0.825], ["O", 0.5459, 0.9805, 0.292], ["O", 0.3086, 0.5264, 0.0285], ["Ho", 0.7725, 0.9599, 0.2829], ["O", 0.6818, 0.8371, 0.1578], ["O", 0.8443, 0.0762, 0.4482], ["O", 0.4519, 0.4571, 0.6884], ["O", 0.6941, 0.5507, 0.4351], ["O", 0.8511, 0.0402, 0.7191], ["Ho", 0.4256, 0.3151, 0.5224], ["O", 0.6507, 0.1932, 0.8956], ["O", 0.1142, 0.0085, 0.009], ["O", 0.4694, 0.1282, 0.0583], ["O", 0.167, 0.9453, 0.7098], ["Ho", 0.7023, 0.1496, 0.5698], ["O", 0.8597, 0.947, 0.0512], ["Ho", 0.9378, 0.2343, 0.7861], ["O", 0.5918, 0.2504, 0.4278], ["Ga", 0.7451, 0.6448, 0.7819], ["O", 0.2258, 0.3324, 0.5271], ["Ho", 0.9985, 0.023, 0.5776], ["O", 0.0499, 0.3594, 0.2943], ["Ho", 0.17, 0.3217, 0.717], ["Ho", 0.7649, 0.0367, 0.894], ["O", 0.2257, 0.7935, 0.1912], ["O", 0.0312, 0.7386, 0.9693], ["O", 0.8907, 0.1754, 0.9717], ["O", 0.7416, 0.1381, 0.2103], ["O", 0.3631, 0.3096, 0.3194], ["Ho", 0.2608, 0.13, 0.012], ["O", 0.0662, 0.1746, 0.6654], ["Ho", 0.1426, 0.6381, 0.1176], ["Ho", 0.7922, 0.8444, 0.6054], ["Ho", 0.159, 0.955, 0.2798], ["O", 0.0569, 0.4909, 0.0083], ["O", 0.0324, 0.1401, 0.1976], ["Ho", 0.3314, 0.7093, 0.3429], ["O", 0.9859, 0.6398, 0.2217], ["O", 0.9957, 0.8357, 0.5714], ["O", 0.6475, 0.7565, 0.6919], ["O", 0.1922, 0.7013, 0.7922], ["Ho", 0.9805, 0.7369, 0.4038], ["Ho", 0.4979, 0.8281, 0.7896], ["Ho", 0.4836, 0.11, 0.8257], ["O", 0.2871, 0.0796, 0.2137], ["O", 0.3769, 0.1234, 0.4609], ["Ho", 0.2599, 0.0815, 0.6145], ["O", 0.3943, 0.7059, 0.6687], ["O", 0.6882, 0.5194, 0.7018], ["Ho", 0.8714, 0.4926, 0.2821], ["O", 0.7546, 0.6642, 0.9439], ["O", 0.787, 0.7981, 0.4159], ["O", 0.8441, 0.351, 0.1514], ["O", 0.5389, 0.2136, 0.6709], ["O", 0.5022, 0.7515, 0.4415], ["Ho", 0.639, 0.7087, 0.3137], ["Ho", 0.8416, 0.4673, 0.5869], ["Ho", 0.1787, 0.868, 0.8997], ["O", 0.599, 0.953, 0.9043], ["O", 0.649, 0.9742, 0.5617], ["O", 0.3515, 0.9406, 0.9463], ["O", 0.1071, 0.2679, 0.9104], ["Ho", 0.2116, 0.7859, 0.6092], ["Ho", 0.8894, 0.2106, 0.3192], ["Ho", 0.1429, 0.4842, 0.4174], ["Ho", 0.3603, 0.5794, 0.821], ["O", 0.8812, 0.6574, 0.7018], ["O", 0.2094, 0.4706, 0.8167], ["O", 0.7498, 0.6139, 0.1841], ["O", 0.3048, 0.1832, 0.7895], ["O", 0.8064, 0.3547, 0.4133], ["O", 0.2798, 0.8783, 0.4413], ["O", 0.48, 0.477, 0.4305], ["O", 0.479, 0.6921, 0.9218], ["O", 0.2308, 0.3032, 0.1087], ["Ho", 0.4742, 0.9434, 0.4775], ["Ho", 0.5359, 0.5993, 0.576], ["Ga", 0.6335, 0.4024, 0.3788], ["Ho", 0.2059, 0.2171, 0.3265], ["O", 0.4223, 0.9777, 0.6783], ["O", 0.9705, 0.8939, 0.2814], ["O", 0.1223, 0.0816, 0.4415], ["O", 0.9631, 0.5447, 0.4583], ["O", 0.247, 0.5506, 0.2774], ["O", 0.4858, 0.6355, 0.2078], ["Ho", 0.8583, 0.75, 0.0861], ["Ho", 0.3996, 0.4601, 0.2087], ["O", 0.6028, 0.4302, 0.9553], ["Ho", 0.0174, 0.3146, 0.0841], ["Ho", 0.6849, 0.2792, 0.0745], ["Ho", 0.5096, 0.9373, 0.0841], ["Ho", 0.6039, 0.592, 0.0456], ["O", 0.9872, 0.4152, 0.7256], ["O", 0.5846, 0.3761, 0.2118], ["O", 0.172, 0.6673, 0.4643], ["O", 0.7775, 0.2974, 0.6754]]}, "run_times": ["r²SCAN and HSE06 on the channel's crystal in our DFT code (4 atoms): 11 s on 16 vCPUs (Intel Xeon).", "melt, quench and vibrations of the glass with PET-MAD, 6 runs (100 atoms): 1,534 to 1,810 s each on 4 vCPUs (AMD EPYC).", "r²SCAN relaxation of the glass in our DFT code, 6 runs (100 atoms): 187 to 495 s each on 16 vCPUs (AMD EPYC, Intel Xeon).", "levels of the glass in our DFT code, once with HSE06 and twice with dielectric-dependent PBE0, 6 runs (100 atoms): 275 to 605 s each on 16 vCPUs (AMD EPYC, Intel Xeon).", "melt and quench of the insulator on the channel with PET-MAD, 10 runs (282 atoms): 1,036 to 2,032 s each on 16 vCPUs (AMD EPYC, Intel Xeon).", "r²SCAN relaxation of the stack in our DFT code, 10 runs (372 atoms): 515 to 974 s each on 16 vCPUs (Intel Xeon)."]}